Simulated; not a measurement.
{"formula": "Li2CuCl3", "space_group": "Imm2", "property": "refractive index and optical absorption", "method": {"name": "r²SCAN by independent particles, moved to HSE06's gap, without excitons, local fields, phonons or spin–orbit coupling", "program": "dft", "known_error": "In our tests on 54 crystals with direct gaps over 1.2 eV, it missed the refractive index measured below the gap by 3% on average, while Abbe numbers were about a quarter too high, and absorption near the edge was often only half the measured."}, "notes": ["The onsets rest on HSE06's gap, which is too narrow in such halides, and leave out excitons, which lower a real edge and so take back part of that error. In our tests on five, that gap lay from 1.5 eV under the measured edge of absorption to 0.3 above it.", "The remaining notes are on the crystal's structure and ground state.", "r²SCAN binds monovalent Cu in halides too weakly against divalent Cu and the metal, by 0.3 to 0.5 eV for each Cu atom in our tests against measurement. So it makes the real CuCl, CuBr and CuI unstable, and halides with less Cu too stable.", "r²SCAN puts Cu's and Ag's filled d levels too high, so such a compound's gap is typically 1 to 2 eV too narrow, and can close."], "caution": "The crystal's structure or ground state is in some doubt; see the notes after the results.", "structure": {"cell": {"a": 3.851, "b": 11.508, "c": 5.399}, "sites": [["Li", "4d", 0, 0.3345, 0], ["Cu", "2a", 0, 0, -0.0019], ["Cl", "2b", 0, 0.5, 0.741], ["Cl", "4d", 0, 0.1656, 0.7507]], "relaxed_in": "r²SCAN", "starting_structure": "a calculated one from the Alexandria database"}, "values": {"refractive_index_at_long_wavelengths": 1.69, "electronic_permittivity": 2.86, "refractive_index_at_589_nm": 1.71, "refractive_index_at_589_nm_by_polarisation": {"along a": 1.72, "along b": 1.71, "along c": 1.71}, "birefringence_at_long_wavelengths": 0.014, "birefringence_at_589_nm": 0.017, "abbe_number": 41, "onset_of_direct_absorption_at_1_per_μm_eV": 4.39, "onset_above_band_gap_eV": 0.23, "onset_of_direct_absorption_at_10_per_μm_eV": 6.17, "direct_absorption_at_589_nm_per_μm": 0, "efficiency_of_an_ideal_solar_cell_0.5_μm_thick_by_direct_absorption_percent": 0.0}, "ground_state": {"method": "r²SCAN", "program": "dft", "energy_above_hull_meV_per_atom": 22, "magnetic_order": "none"}, "notes_on_the_results": {"notes": ["Every transition is moved up by 1.43 eV, which makes the least direct gap 4.16 eV, as in HSE06. That is also its band gap.", "The transition across r²SCAN's least direct gap, at Γ, is weak: its Kane energy 2|p|²/m is 0.34 eV, as a mean over polarisations (1.0 along a, 0.00 along b and 0.00 along c). The first transition at that point whose mean Kane energy is 1 eV or more lies 2.82 eV higher.", "Some polarisation reaches 1 per μm at 4.20 eV, and at 4.48 eV all of them do, a spread of 0.29 eV. By axis, it is first reached at 4.20 eV along a, 4.48 eV along b and 4.48 eV along c.", "Up to 11 eV, the mean ε₂, smoothed by 0.1 eV, has peaks of 1.2 at 6.8 eV and 5.1 at 10.2 eV.", "The remaining notes are on the crystal's structure and ground state.", "Learned potentials relaxed some other structures of this formula and put them higher, and DFT didn't calculate them, so one may still be lower."]}, "run_times": {"this_property": ["HSE06 single point with band energies (6 atoms, 72 k-points, bands at 2 k-points): 12 s on 16 vCPUs (Intel Xeon).", "r²SCAN single point with independent-particle optics (6 atoms, 144 k-points, 47 bands, k·p interpolation between the k-points): 23 s on 4 vCPUs (Intel Xeon).", "r²SCAN single point with independent-particle optics (6 atoms, 144 k-points, 1 k-point for the optics, 12 empty bands): 11 s on 4 vCPUs (Intel Xeon).", "Together these used 5.5 vCPU-minutes."]}}